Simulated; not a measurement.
{"formula": "Ag2BeGeO4", "space_group": "I-4", "property": "spin–orbit splittings at the band edges", "method": {"name": "r²SCAN with spin–orbit coupling", "program": "dft", "known_error": "In our tests on 11 semiconductors with no atom heavier than tellurium, r²SCAN's split-off energies were typically 5% under the measured ones (in Carrier and Wei, arXiv:cond-mat/0403409), while its gaps are usually too narrow, and its spin splittings have had only one test against measurement (Sakano et al., arXiv:1205.3005)."}, "notes": ["The bands, and so the gap, were made self-consistent with spin–orbit coupling, with no atom moved.", "Coordinates of k are in the reciprocal axes of the conventional cell.", "The remaining notes are on the crystal's structure and ground state.", "r²SCAN puts Cu's and Ag's filled d levels too high, so such a compound's gap is typically 0.8 to 1.5 eV too narrow, and can close."], "structure": {"cell": {"a": 4.955, "c": 7.67}, "sites": [["Ag", "2a", 0, 0, 0], ["Ag", "2c", 0, 0.5, 0.25], ["Be", "2b", 0, 0, 0.5], ["Ge", "2d", 0, 0.5, 0.75], ["O", "8g", 0.134, 0.2408, 0.6194]], "relaxed_in": "r²SCAN", "starting_structure": "a calculated one from the Alexandria database"}, "values": {"r²SCAN_gap_without_the_coupling_eV": 1.04, "r²SCAN_gap_with_the_coupling_eV": 1.0, "valence_top_at": "near k = (0.54, 0.02, 0.01)", "conduction_bottom_at": "Γ", "valence_spin_splitting_meV": 32, "conduction_spin_splitting_meV": 0, "conduction_spin_splitting_coefficient_α_eV_Å": "under 0.05"}, "ground_state": {"method": "r²SCAN", "program": "dft", "energy_above_hull_meV_per_atom": 19, "magnetic_order": "none"}, "notes_on_the_results": {"notes": ["Without the coupling, neither edge is a threefold level that lies clear of the other bands, so no split-off energy is given.", "Spins at the valence edge: the band's two branches lie 32 meV apart. The edge is a valley away from the k-points at which time reversal makes them meet, so it has no Rashba coefficient. Of such points the band comes nearest to the edge at the zone-boundary point k = (0.5, 0, 0.5), 11 meV lower, near which its branches part by 2αk, with α of 0.15 eV Å roughly along [3 1 1] and next to nothing across it.", "Spins at the conduction edge: the band's two branches lie within 1 meV of each other. Near Γ they have no splitting that is linear in k, or one with a coefficient under 0.05 eV Å."]}, "run_times": {"this_property": ["r²SCAN+SOC single point with band energies (8 atoms, 5×5×5 k-mesh, with a search for the band edges): 32 s on 16 vCPUs (AMD EPYC)."]}}